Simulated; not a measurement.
{"formula": "AgC4N3", "space_group": "Ima2", "property": "effective masses", "method": {"name": "r²SCAN+rVV10 without spin–orbit coupling or phonons, as the bare bands' conductivity masses, averaged over each edge's carriers at 300 K", "program": "The DFT code and BoltzTraP2 26.3.1", "known_error": "We have no test on bands as narrow as its electrons', whose masses depend strongly on the functional, and whose real carriers often hop as small polarons, while in our tests the holes' masses of nine semiconductors were 13% off HSE06's."}, "notes": ["The layers lie in the ac plane.", "A carrier's mass is the harmonic mean over directions.", "The distance to the next band is the least at one k-point, among the states within 0.1 eV of the edge.", "Coordinates of k are in the reciprocal axes of the conventional cell.", "The remaining notes are on the crystal's structure and ground state.", "The gap in r²SCAN+rVV10 is typically 20 to 30% too narrow, by our tests."], "caution": "Some of these results are doubtful; see the notes after them.", "structure": {"cell": {"a": 7.871, "b": 9.46, "c": 6.376}, "sites": [["Ag", "4b", 0.25, 0.1395, 0], ["C", "4b", 0.25, 0.5525, 0.0733], ["C", "4b", 0.25, 0.6247, 0.8824], ["C", "8c", 0.0955, 0.6599, 0.7889], ["N", "4b", 0.25, 0.0054, 0.7336], ["N", "8c", 0.0355, 0.1893, 0.2169]], "relaxed_in": "r²SCAN+rVV10", "starting_structure": "a measured one from the Crystallography Open Database"}, "values": {"electron_mass_mₑ": 7.3, "electron_masses_by_direction_mₑ": {"along a": 3.7, "along c": 11, "along b": 19}, "electron_mass_within_layers_mₑ": 5.6, "electron_density_of_states_mass_mₑ": 13, "effective_density_of_conduction_states_at_300_K_per_cm3": 1.2e+21, "conduction_bottom_at": "zone-boundary point k = (0, 0.5, 0.5)", "distance_to_the_next_conduction_band_eV": 0.0, "hole_mass_mₑ": 2.3, "hole_masses_by_direction_mₑ": {"along a": 1.2, "along c": 3.4, "along b": 6.4}, "hole_mass_within_layers_mₑ": 1.7, "hole_density_of_states_mass_mₑ": 6.2, "effective_density_of_valence_states_at_300_K_per_cm3": 3.9e+20, "valence_top_at": "near k = (0.35, 0, 0)", "distance_to_the_next_valence_band_eV": 0.01}, "ground_state": {"method": "r²SCAN+rVV10", "program": "dft", "energy_above_hull_meV_per_atom": 525, "magnetic_order": "none"}, "notes_on_the_results": {"notes": ["HSE06 puts the conduction bottom near k = (0, 0.44, 0), so the electrons' masses may differ from these."]}, "run_times": {"this_property": ["r²SCAN+rVV10 single point with band energies, 4 runs (16 atoms, 45 k-points): from 7 s (bands at 2 k-points) to 76 s (bands at 320 k-points) on 4 vCPUs, summing to 2.8 min.", "r²SCAN+rVV10 single point with band energies (16 atoms, 45 k-points, bands at 283 k-points): 18 s on 16 vCPUs (AMD EPYC).", "r²SCAN+rVV10 single point with band energies (16 atoms, 45 k-points, bands at 261 k-points): 3 s on one H100 GPU.", "BoltzTraP2, band interpolation and Boltzmann transport (16 atoms, 6 bands, 555 irreducible k-points): 6 s on 4 vCPUs (Intel Xeon).", "Together these used 16 vCPU-minutes and 3 s of an H100."]}}